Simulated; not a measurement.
{"formula": "AgScCl4", "space_group": "C2/m", "property": "Bader charges", "method": {"name": "r²SCAN+rVV10, with Bader's analysis of the density", "program": "our DFT code", "known_error": "In our tests on over 100 crystals, our DFT code's and VASP's mean charges of an element differed by 0.01 e in the median, and by about 0.3 e at most, in perchlorates, where our DFT code's match a calculation with all the electrons."}, "notes": ["Sites are numbered by element in the order of the structure's list, and are given only where an element's atoms differ by 0.05 e or more.", "A Bader charge is not an oxidation state: in a salt it's usually smaller, and in an alloy it also counts how the atoms share the space.", "Our own script averages the atoms' charges, and gives any maximum of the density on a bond between two like atoms of a non-metal or metalloid to those atoms.", "The remaining notes are on the crystal's structure and ground state.", "r²SCAN+rVV10 puts Cu's and Ag's filled d levels too high, so such a compound's gap is typically 1 to 2 eV too narrow, and can close."], "values": {"mean_charges_e": {"Ag": 0.62, "Sc": 2.02, "Cl": -0.66}, "charges_of_unlike_sites_e": {"Cl1": -0.69, "Cl2": -0.63}, "mean_basin_volumes_Å3": {"Ag": 20.5, "Sc": 9.7, "Cl": 28.8}}, "structure": {"cell": {"a": 13.132, "b": 3.73, "c": 6.973, "beta": 121.66}, "sites": [["Ag", "2a", 0, 0, 0], ["Sc", "2d", 0, 0.5, 0.5], ["Cl", "4i", 0.1322, 0, 0.5062], ["Cl", "4i", 0.3863, 0, 0.0873]], "relaxed_in": "r²SCAN+rVV10", "starting_structure": "a calculated one from the Alexandria database"}, "ground_state": {"method": "r²SCAN+rVV10", "program": "our DFT code", "energy_above_hull_meV_per_atom": 39, "magnetic_order": "none"}, "run_times": {"this_property": ["Our DFT code, r²SCAN+rVV10 single point with Bader charges (6 atoms, 300 k-points): 28 s on 4 vCPUs (Intel Xeon)."]}}